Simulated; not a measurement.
{"formula": "Hf4GaC2Sb", "space_group": "P-6m2", "property": "plasma frequency and Fermi velocity", "method": {"name": "r²SCAN", "program": "The DFT code and BoltzTraP2 26.3.1", "known_error": "In our tests on 28 metals, its plasma frequencies missed the measured ones by 13% in the median and were mostly too high, most of all in the magnets Fe and FeSn, at 1.7 and 2.6 times the measured."}, "notes": ["BoltzTraP2 interpolated the bands from 1897 irreducible k-points. The sums over the Fermi surface are at 300 K, without spin–orbit coupling. The plasma frequency is Drude's, unscreened. All electrons are taken to have one mean free path λ, which isn't calculated. Correlations that make electrons heavier are left out."], "values": {"plasma_frequency_eV": 4.36, "rms_fermi_velocity_1e5_m_per_s": 6.04, "resistivity_times_mean_free_path_1e-16_ohm_m2": 16.1, "lowest_plasma_frequency_eV": 2.38, "highest_plasma_frequency_eV": 5.07, "resistivity_times_mean_free_path_along_best_axis_1e-16_ohm_m2": 12.2, "resistivity_times_mean_free_path_along_worst_axis_1e-16_ohm_m2": 45.0}, "structure": {"cell": {"a": 3.336, "c": 13.896}, "sites": [["Hf", "2g", 0, 0, 0.3354], ["Hf", "2h", "1/3", "2/3", 0.1591], ["Ga", "1a", 0, 0, 0], ["C", "2i", "2/3", "1/3", 0.2476], ["Sb", "1d", "1/3", "2/3", 0.5]], "relaxed_in": "r²SCAN", "starting_structure": "a calculated one from the Open Quantum Materials Database"}, "ground_state": {"method": "r²SCAN", "program": "dft", "energy_above_hull_meV_per_atom": 47, "magnetic_order": "none"}, "notes_on_the_results": {"notes": ["The plasma frequency is 5.07 eV in the ab plane and 2.38 along c, with a root mean square of 4.36. On their own k-mesh, these sums have 0.33 states per eV and atom at the Fermi level.", "The resistivity times λ is 12.2 × 10⁻¹⁶ Ω m² in the ab plane and 45.0 along c, with a harmonic mean of 16.1."]}, "run_times": {"this_property": ["r²SCAN single point with band energies, 2 runs (8 atoms, 432 k-points): 26 s (bands at 72 k-points) and 37 s (bands at 132 k-points) on 4 vCPUs (AMD EPYC).", "r²SCAN single point with band energies, 7 runs (8 atoms, 432 k-points): from 14 s (bands at 300 k-points) to 54 s (bands at 1,897 k-points) on 16 vCPUs (AMD EPYC), summing to 3.1 min.", "BoltzTraP2, band interpolation and Boltzmann transport, 5 runs (8 atoms, 7 bands): from 6 s (72 irreducible k-points) to 44 s (1,897 irreducible k-points) on 4 vCPUs (AMD EPYC), summing to 79 s.", "Together these used 60 vCPU-minutes."]}}